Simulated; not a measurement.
{"formula": "YbP5", "space_group": "P2_1", "property": "plasma frequency and Fermi velocity", "method": {"name": "r²SCAN", "program": "The DFT code and BoltzTraP2 26.3.1", "known_error": "In our tests on 28 metals, its plasma frequencies missed the measured ones by 13% in the median and were mostly too high, most of all in the magnets Fe and FeSn, at 1.7 and 2.6 times the measured."}, "notes": ["BoltzTraP2 interpolated the bands from 2752 irreducible k-points. The sums over the Fermi surface are at 300 K, without spin–orbit coupling. The plasma frequency is Drude's, unscreened. All electrons are taken to have one mean free path λ, which isn't calculated. Correlations that make electrons heavier are left out.", "These are the figures of the magnetic order that is given, and can change much with that order.", "The remaining notes are on the crystal's structure and ground state.", "r²SCAN binds trivalent Yb too weakly, by about 0.6 eV for each Yb atom beyond its usual error, and divalent YbCl₂ by 0.4, in our tests against measurement. It also puts Yb's filled 4f levels too high, which narrows the gap of a compound of divalent Yb or closes it.", "r²SCAN can give a metal moments that are too large, or that the real one lacks, and can choose the wrong order."], "caution": "The crystal's structure or ground state is in some doubt; see the notes after the results.", "values": {"plasma_frequency_eV": 0.42, "rms_fermi_velocity_1e5_m_per_s": 0.7, "resistivity_times_mean_free_path_1e-16_ohm_m2": 242, "lowest_plasma_frequency_eV": 0.33, "highest_plasma_frequency_eV": 0.55, "resistivity_times_mean_free_path_along_best_axis_1e-16_ohm_m2": 160, "resistivity_times_mean_free_path_along_worst_axis_1e-16_ohm_m2": 360, "spin_polarisation_of_current_percent": 19}, "structure": {"cell": {"a": 5.397, "b": 16.865, "c": 5.402, "beta": 102.53}, "sites": [["Yb", "2a", 0.0955, 0, 0.0126], ["Yb", "2a", 0.3984, 0.2346, 0.9841], ["P", "2a", 0.1326, 0.8636, 0.3616], ["P", "2a", 0.1563, 0.1464, 0.3235], ["P", "2a", 0.1521, 0.7412, 0.2284], ["P", "2a", 0.2099, 0.676, 0.589], ["P", "2a", 0.275, 0.3741, 0.6386], ["P", "2a", 0.2833, 0.3753, 0.2378], ["P", "2a", 0.2895, 0.5623, 0.4106], ["P", "2a", 0.3154, 0.8743, 0.7615], ["P", "2a", 0.3432, 0.0902, 0.6776], ["P", "2a", 0.3589, 0.4969, 0.7712]], "relaxed_in": "r²SCAN", "starting_structure": "a calculated one from the Materials Project"}, "ground_state": {"method": "r²SCAN", "program": "dft", "energy_above_hull_meV_per_atom": 0, "magnetic_order": "ferrimagnetic", "kind_of_order_is_decided_in_this_method": false}, "notes_on_the_results": {"notes": ["The plasma frequency is 0.55 eV along b and 0.33 across that direction, with a root mean square of 0.42.", "The resistivity times λ is 160 × 10⁻¹⁶ Ω m² along b, 297 at 4° from [10−1] and 360 at 4° from [101], with a harmonic mean of 242.", "The mean plasma frequency is 0.32 eV for the majority spin and 0.26 eV for the minority spin, which add in squares. In these sums the two spins have 0.20 and 0.07 states per eV and atom, with root-mean-square velocities of 0.63 and 0.86 × 10⁵ m/s. With one relaxation time, the current's spin polarisation is 19%, in favour of the majority spin.", "The remaining notes are on the crystal's structure and ground state.", "The crystal's relaxation moved far from the starting structure.", "Spin–orbit coupling takes the ground state's density of states at the Fermi level from 0.41 to 0.58 per eV per atom. So large a change may come from a sharp peak, and is then unreliable."]}, "run_times": {"this_property": ["r²SCAN single point with band energies, 19 runs (24 atoms, 216 k-points, spin-polarised): from 8.6 min (bands at 65 k-points) to 18 min (bands at 344 k-points) on 16 vCPUs (AMD EPYC), summing to 4.2 h.", "BoltzTraP2, band interpolation and Boltzmann transport, 5 runs (24 atoms, 16 bands): from 5 s (65 irreducible k-points) to 33 s (2,752 irreducible k-points) on 4 vCPUs, summing to 54 s.", "Together these used 68 vCPU-hours."]}}